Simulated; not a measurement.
{"formula": "Co2SeS", "space_group": "P2", "property": "magnetic moments under pressure", "method": {"name": "r²SCAN+rVV10, from cells of slightly less and more volume with the shape and atoms relaxed, at 0 K", "program": "dft", "known_error": "In our tests of r²SCAN on three strongly magnetic metals, the net moment's fall with pressure was within 12% of the measured one in two of them, but three times too small in YFe₂, and in 29 crystals whose d ln m/d ln V was 1 or more, another meta-GGA found no magnetic order in half, and typically differed by a factor of two in the rest."}, "notes": ["Its molecules, chains or layers are only weakly bound to one another, so the modulus, and any slope per GPa, is rough.", "The remaining notes are on the crystal's structure and ground state.", "Without a U, r²SCAN+rVV10 can turn an insulating sulfide or selenide with moments into a metal, as r²SCAN did GaV₄S₈ in our tests, though most such metals had no gap in HSE06 either.", "r²SCAN+rVV10 can give a metal moments that are too large, or that the real one lacks, and can choose the wrong order.", "r²SCAN puts the magnetic metals Cr, Fe and Co too low in energy beside many of their compounds, so this crystal's energy above the hull may be too high."], "structure": {"cell": {"a": 3.591, "b": 5.172, "c": 3.772, "beta": 90.3}, "sites": [["Co", "1a", 0, 0, 0], ["Co", "1d", 0.5, 0.0337, 0.5], ["Se", "1b", 0, 0.7337, 0.5], ["S", "1c", 0.5, 0.2551, 0]], "relaxed_in": "r²SCAN+rVV10", "starting_structure": "a calculated one from the Alexandria database"}, "values": {"log_moment_slope_with_log_volume": 1.71, "hydrostatic_bulk_modulus_GPa": 23.0}, "ground_state": {"method": "r²SCAN+rVV10", "program": "dft", "energy_above_hull_meV_per_atom": 126, "magnetic_order": "antiferromagnetic"}, "notes_on_the_results": {"notes": ["With 2% less and more volume (steps of 0.02 in ln V), and the shape and atoms relaxed, in the same magnetic order, the pressure changes by +0.50 and −0.42 GPa, which is a bulk modulus of 23.0 GPa. Each 1% of volume changes a by 0.16%, b by 0.56% and c by 0.28%, and the angles too.", "The integral of the spin density's size, which is 0.93 μB per atom, changes by −3.52% when squeezed and by +3.31% when stretched, so d ln m/d ln V is 1.71.", "The remaining notes are on the crystal's structure and ground state.", "The crystal's structure is within 0.1 Å of space group Pmm2.", "The crystal's relaxation began in space group Amm2 with 4 atoms in the primitive cell, and didn't keep that symmetry."]}, "run_times": {"this_property": ["r²SCAN+rVV10 relaxation in a fixed cell, 11 runs (8 atoms, 720 k-points, spin-polarised): from 72 s to 4.5 min (both of those: 3 steps) on 16 vCPUs, summing to 23 min."]}}